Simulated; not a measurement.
{"formula": "BaGeF6", "space_group": "R-3", "property": "elastic stiffness", "method": {"name": "r²SCAN, from the stresses under strains of about 1% with the atoms relaxed, at 0 K", "program": "dft", "known_error": "In our tests of r²SCAN on semiconductors and insulators without moments, the bulk modulus was typically 6% from the measured one (167 crystals), and the shear modulus 4%, mostly too high (57)."}, "notes": ["The constants are the independent ones, in Voigt's notation, with x along a and y in the plane of a and b.", "The first three moduli are a polycrystal's, as Hill's means of Reuss's and Voigt's bounds, and they give the sound speeds and the Debye temperature. The hydrostatic bulk modulus is a single crystal's, in the limit of zero pressure. The minimum conductivity is Cahill's estimate of what vibrations alone would carry in the same solid fully disordered, at high temperature, and isn't the crystal's.", "An elastically stable crystal can still have unstable vibrations.", "The remaining notes are on the crystal's structure and ground state.", "The gap of a halide in r²SCAN is typically 25 to 35% too narrow, by our tests."], "values": {"bulk_modulus_GPa": 44.8, "shear_modulus_GPa": 27.8, "young_modulus_GPa": 69.1, "poisson_ratio": 0.24, "elastically_stable": true, "elastic_constants_GPa": {"C11": 82.1, "C12": 18.7, "C13": 21.0, "C33": 125, "C44": 19.5, "C14": 1.6, "C15": -2.0}, "density_g_per_cm3": 4.93, "hydrostatic_bulk_modulus_GPa": 43.9, "bulk_modulus_bounds_GPa": [43.9, 45.6], "shear_modulus_bounds_GPa": [26.2, 29.4], "universal_anisotropy_index": 0.64, "bulk_over_shear_modulus": 1.61, "young_moduli_along_x_y_z_GPa": [75.2, 75.2, 116], "linear_compressibilities_along_x_y_z_per_TPa": [8.87, 8.87, 5.02], "longitudinal_sound_speed_km_per_s": 4.07, "transverse_sound_speed_km_per_s": 2.37, "mean_sound_speed_km_per_s": 2.63, "debye_temperature_K": 328, "minimum_lattice_thermal_conductivity_W_per_m_K": 0.86}, "measured": ["Measured on BaGeF6 (R-3m): density 4.56 g/cm³."], "structure": {"cell": {"a": 7.292, "c": 7.108}, "sites": [["Ba", "3a", 0, 0, 0], ["Ge", "3b", 0, 0, 0.5], ["F", "18f", 0.0795, 0.2257, 0.6515]], "relaxed_in": "r²SCAN", "starting_structure": "a calculated one from the Alexandria database"}, "ground_state": {"method": "r²SCAN", "program": "dft", "energy_above_hull_meV_per_atom": 0, "magnetic_order": "none"}, "run_times": {"this_property": ["r²SCAN relaxation in a fixed cell for the elastic constants, 4 runs (8 atoms, 160 k-points): from 8 s (3 steps) to 13 s (4 steps) on 16 vCPUs (AMD EPYC), summing to 43 s.", "r²SCAN relaxation in a fixed cell for the elastic constants (8 atoms, 160 k-points, 1 step): 10 s on 4 vCPUs (AMD EPYC).", "Together these used 12 vCPU-minutes."]}}